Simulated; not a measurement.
{"formula": "Ga2SbAs", "space_group": "P-4m2", "property": "point defect", "of": {"defect": "O on Sb's site"}, "method": {"name": "HSE06 supercell at one k-point, with the atoms held where r²SCAN+rVV10 left them after a search in PBEsol, and corrected for its size", "program": "VASP 6.6.1, with our DFT code for the band gap and the permittivities, our DFT code for the step to the valence-band top, and pydefect 0.10.1 for the correction", "known_error": "Twenty donors' levels were 0.13 eV from measured ones on average, but the eight deeper than 0.1 eV were 0.3 off and the worst 1.2. Any check of this hybrid's levels against measurement, here or in the notes, used r²SCAN's step from the supercell's highest filled level to the valence-band top. None was repeated with the hybrid's own step, which is used here. That step is calculated in our DFT code, and is taken to be the same in VASP."}, "notes": ["Charges from +1 to −3 were calculated, in a supercell of 48 atoms whose images lie 11.0 Å apart. There, at one mean-value k-point, away from Γ, VASP relaxed 18 defect structures with PBEsol, and then, with r²SCAN+rVV10, the best at each charge that the defect held. A relaxation stops, often at its first step in the second functional, once it is predicted to gain under 4 meV more in the first or 8 meV in the second, and that gain is counted. One that runs out of steps may have up to 50 meV left. The size correction (after Kumagai and Oba) uses a static permittivity of 15.9. Across a direct gap of only 0.32 eV that permittivity may be too large, and so the correction too small.", "Only the nearest neighbours are listed, so longer bonds may be left out.", "The remaining notes are on the crystal's structure and ground state.", "The ground state's two gaps alone don't show whether spin–orbit coupling has inverted the bands.", "With spin–orbit coupling a gap in r²SCAN+rVV10 is usually too narrow, unless the bands are inverted, so it needn't be nearer the real one than the gap without."], "caution": "The crystal's structure or ground state is in some doubt; see the notes after the results.", "structure": {"cell": {"a": 4.157, "c": 5.88}, "sites": [["Ga", "2g", 0, 0.5, 0.2672], ["Sb", "1a", 0, 0, 0], ["As", "1c", 0.5, 0.5, 0.5]], "relaxed_in": "r²SCAN+rVV10", "starting_structure": "an ordered model of a disordered alloy, made by putting other elements into a structure from the Materials Project or the Crystallography Open Database and relaxing it with the learned potential PET-OMat"}, "values": {"host_band_gap_eV": 0.66, "stable_charges": [1, -1], "transition_levels": [{"charges": "+1/-1", "above_valence_band_eV": 0.17, "below_conduction_band_eV": 0.49}]}, "ground_state": {"method": "r²SCAN+rVV10", "program": "our DFT code", "energy_above_hull_meV_per_atom": 35, "magnetic_order": "none"}, "notes_on_the_results": {"notes": ["VASP then ran HSE06 on three of the defect's structures and on the perfect cell, with the atoms held. Those are the states that were stable in r²SCAN or might become so, and the hybrid hasn't tested any other charge. The valence-band top is the perfect cell's highest level, moved by HSE06's own step from its k-point to the true top, and the gap of 0.7 eV is HSE06's by our DFT code. These values leave out spin–orbit coupling, which narrows the ground state's gap by 0.18 eV. The step from the perfect cell's highest filled level to the valence-band top is 0.56 eV, by two HSE06 runs in our DFT code on r²SCAN+rVV10's structures: the perfect supercell at its one k-point, and the crystal's own cell on a k-mesh. Having only one k-point shifts that level, usually downwards through the exact exchange, and counting the step from it cancels that error.", "As the Fermi level rises through the gap, the defect's charge goes from +1 to −1. (+1/−1) lies 0.17 eV above the valence-band top and 0.49 eV below the conduction-band bottom. It takes more than one electron at once (negative U), and there the charge 0 lies 0.15 eV higher by a hydrogen-like estimate.", "Counting from the valence-band top, the study from r²SCAN+rVV10's energies, in the same gap, has (+1/−1) at 0.05 eV.", "At a charge of +1, it has 4 Ga at 2.16 to 2.20 Å, where Sb had 4 Ga at 2.61 Å. At a charge of −1, it has 3 Ga at 1.93 to 2.20 Å, where Sb had 4 Ga at 2.61 Å (of which 1 Ga is now 3.10 Å away), and lies 0.8 Å off the site, and one Ga atom has moved 1.1 Å towards the defect's site.", "The remaining notes are on the crystal's structure and ground state.", "In r²SCAN+rVV10, a gap as narrow as this crystal's is often half the real one, or less."]}, "run_times": {"this_property": ["Our DFT code, r²SCAN single point, 2 runs (4 atoms): 5 s (96 k-points) and 7 s (392 k-points) on 4 vCPUs (AMD EPYC).", "Our DFT code, r²SCAN single point with band energies, 4 runs (4 atoms): from 7 s (216 k-points, bands at 13 k-points) to 9 s (216 k-points, bands at 138 k-points) on 4 vCPUs (AMD EPYC), summing to 30 s.", "Our DFT code, HSE06 single point with band energies (4 atoms, 245 k-points, bands at 3 k-points): 44 s on 16 vCPUs (AMD EPYC).", "Our DFT code, r²SCAN DFPT Γ-point phonons, permittivity and Born charges with their ground state (4 atoms, 392 k-points, 4,400-point k-mesh for the density and further k-points of its own for the field's response): 47 s on 16 vCPUs (AMD EPYC).", "pydefect, finite-size charge corrections, 21 runs: 2 to 4 s each on 4 vCPUs (AMD EPYC), summing to 50 s.", "Our DFT code, HSE06 single point of the perfect supercell for the step to the valence-band top (48 atoms, 1 k-point): 9 s on 16 vCPUs (Intel Xeon).", "Our DFT code, HSE06 single point with band edges for the step to the valence-band top (4 atoms, 180 k-points): 7 s on 16 vCPUs (Intel Xeon).", "Its runs, timed or not, include those on the perfect crystal, and the semilocal search for the defect's structures."]}}